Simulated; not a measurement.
{"formula": "Co2ZrSn", "space_group": "Fm-3m", "property": "plasma frequency and Fermi velocity", "method": {"name": "r²SCAN", "program": "The DFT code and BoltzTraP2 26.3.1", "known_error": "In our tests on 28 metals, its plasma frequencies missed the measured ones by 13% in the median and were mostly too high, most of all in the magnets Fe and FeSn, at 1.7 and 2.6 times the measured."}, "notes": ["BoltzTraP2 interpolated the bands from 286 irreducible k-points. The sums over the Fermi surface are at 300 K, without spin–orbit coupling. The plasma frequency is Drude's, unscreened. All electrons are taken to have one mean free path λ, which isn't calculated. Correlations that make electrons heavier are left out.", "These are the figures of the magnetic order that is given, and can change much with that order.", "The remaining notes are on the crystal's structure and ground state.", "r²SCAN can give a metal moments that are too large, or that the real one lacks, and can choose the wrong order."], "structure": {"cell": {"a": 6.261}, "sites": [["Co", "8c", 0.25, 0.25, 0.25], ["Zr", "4a", 0, 0, 0], ["Sn", "4b", 0.5, 0.5, 0.5]], "relaxed_in": "r²SCAN", "starting_structure": "a measured one from the Crystallography Open Database"}, "values": {"plasma_frequency_eV": 3.18, "rms_fermi_velocity_1e5_m_per_s": 5.69, "resistivity_times_mean_free_path_1e-16_ohm_m2": 28.2, "spin_polarisation_of_current_percent": 100}, "ground_state": {"method": "r²SCAN", "program": "dft", "energy_above_hull_meV_per_atom": 0, "magnetic_order": "ferromagnetic"}, "notes_on_the_results": {"notes": ["The mean plasma frequency is 3.18 eV for the majority spin and 0.00 eV for the minority spin, which add in squares. In these sums the two spins have 0.18 and 0.00 states per eV and atom. With one relaxation time, the current's spin polarisation is 100%, in favour of the majority spin."]}, "run_times": {"this_property": ["r²SCAN single point with band energies, 3 runs (4 atoms, 15×15×15 k-mesh, spin-polarised): from 15 s (bands at 120 k-points) to 31 s (bands at 56 k-points) on 4 vCPUs, summing to 69 s.", "r²SCAN single point with band energies, 2 runs (4 atoms, 15×15×15 k-mesh, bands at 320 k-points, spin-polarised): 15 to 20 s each on 16 vCPUs.", "BoltzTraP2, band interpolation and Boltzmann transport, 3 runs (4 atoms, 7 bands): from 7 s (286 irreducible k-points) to 8 s (120 irreducible k-points) on 4 vCPUs (AMD EPYC), summing to 23 s.", "Together these used 15 vCPU-minutes."]}}